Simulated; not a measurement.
{"material": "amorphous Si₅₆Al₂₃Mg₂₁ oxide", "nominal_atomic_percent": {"Al": 8.6, "Mg": 7.85, "O": 62.62, "Si": 20.93}, "how_its_cells_were_made": "The learned potential PET-MAD-S 1.6 cooled 6 melts of about 100 atoms (starting temperature 3800 to 4400 K) at 83 to 97 K/ps, with its pressure corrected to DFT's, to 45% of their starting temperature, and then to 300 K in a few ps. VASP, in r²SCAN+rVV10 without spin, then relaxed each glass's atoms and volume at 0 K. Springs kept the hot anions from pairing. So fast a quench leaves more disorder than a real glass has, and the composition may really crystallise or unmix.", "cell": "Number 1 of 6. One cell's values scatter about the glass's.", "atoms_in_the_cell": {"Al": 8, "Mg": 8, "O": 62, "Si": 21}, "structure": {"method": "A learned potential's quench, last relaxed in r²SCAN+rVV10 by our DFT code.", "cubic_cell_side_angstrom": 11.01, "positions_angstrom": {"Al": [[3.93, 9.52, 8.77], [10.52, 10.62, 4.5], [8.38, 2.74, 0.66], [2.59, 2.71, 0.56], [4.87, 7.25, 10.46], [7.3, 3.19, 3.13], [3.98, 5.57, 5.34], [4.55, 0.94, 7.97]], "Mg": [[0.19, 2.44, 5.82], [2.46, 6.03, 0.49], [9.94, 7.3, 4.9], [6.48, 9.15, 7.93], [0.24, 5.35, 6.66], [0.27, 7.59, 1.27], [4.34, 4.13, 2.5], [10.85, 2.05, 2.4]], "O": [[0.9, 9.72, 4.94], [7.84, 10.13, 2.09], [1.55, 3.7, 6.37], [1.51, 6.3, 8.19], [2.95, 5.09, 3.96], [4.03, 0.13, 9.59], [3.55, 2.43, 3.72], [2.1, 8.92, 2.57], [5.69, 2.15, 8.33], [4.73, 8.69, 2.79], [2.41, 8.76, 8.77], [5.82, 4.14, 10.06], [6.27, 4.21, 1.73], [9.18, 6.08, 3.63], [0.93, 1.7, 4.21], [5.75, 3.48, 4.01], [5.24, 8.51, 9.35], [7.46, 1.78, 1.92], [4.91, 10.29, 7.48], [6.19, 6.46, 0.22], [3.69, 6.19, 9.7], [10.13, 2.29, 8.83], [3.78, 6.17, 6.94], [9.96, 0.82, 5.61], [2.9, 11.0, 3.8], [10.15, 0.2, 2.84], [0.24, 4.37, 3.05], [8.16, 4.6, 0.03], [5.69, 9.35, 5.07], [8.86, 3.73, 2.33], [9.82, 6.73, 6.83], [7.5, 11.01, 5.36], [5.83, 0.32, 3.23], [10.05, 8.94, 1.34], [0.73, 6.22, 4.88], [10.82, 8.36, 8.58], [9.97, 3.73, 6.68], [4.16, 3.68, 5.96], [10.0, 5.89, 1.12], [1.12, 7.21, 10.59], [8.2, 8.52, 7.94], [5.18, 1.17, 5.5], [9.52, 9.16, 4.02], [5.94, 0.0, 0.56], [3.69, 7.65, 0.72], [1.43, 2.56, 10.28], [10.63, 4.48, 10.04], [3.04, 4.29, 1.09], [8.21, 1.77, 7.14], [3.52, 10.26, 0.92], [9.17, 6.6, 9.53], [10.11, 2.36, 0.51], [8.11, 2.42, 4.51], [3.11, 4.1, 8.4], [3.11, 1.65, 7.27], [7.5, 2.12, 10.32], [5.1, 6.71, 4.62], [7.85, 3.86, 8.43], [1.49, 6.43, 2.23], [3.23, 8.56, 4.91], [1.8, 1.78, 1.9], [4.11, 1.87, 0.53]], "Si": [[4.41, 0.36, 0.16], [2.23, 9.53, 4.11], [1.21, 7.73, 9.07], [9.51, 5.49, 10.61], [9.06, 3.0, 7.78], [3.07, 5.72, 8.3], [6.68, 3.0, 9.25], [3.51, 8.88, 1.73], [8.41, 1.32, 5.61], [4.73, 2.59, 4.85], [2.29, 1.43, 3.4], [9.79, 5.08, 2.6], [6.78, 0.28, 1.9], [10.89, 2.85, 10.15], [1.4, 5.56, 3.57], [9.44, 7.57, 8.17], [6.01, 10.91, 4.79], [6.51, 4.92, 0.29], [2.9, 3.22, 7.07], [9.37, 9.77, 2.46], [4.74, 8.24, 4.35]]}}, "density": {"method": "The volume that VASP's r²SCAN+rVV10 gave after the learned potential's quench.", "known_error": "It was 4% from the measured density (root mean square) in 45 oxide glasses and dense films.", "g_per_cm3": 2.48}, "thermal_conductivity": {"method": "Calculated by the harmonic theory of Allen and Feldman, in r²SCAN+rVV10 without spin, by our plane-wave PAW DFT code. That relaxed the cell's atoms again at its volume, to 0.003 eV/Å, and found its force constants by perturbation theory, at 500 eV and Γ. They were interpolated to 4×4×4 wavevectors, with the long-ranged forces of the Born charges. A mode's diffusivity sums its couplings to the others by the heat flux, and we gave that sum's delta function a Gaussian's standard deviation of 1.5 meV, which is four spacings of the lower half of the modes. The modes have Bose–Einstein statistics, and the structure is frozen at every temperature. Anharmonicity, the long free paths of sound waves, any electrons' heat and a film's interfaces are left out.", "known_error": "It usually reads low, and it failed its check on films. For about 55 bulk oxide glasses at room temperature, it gave a median 0.8 of the measured value, and 0.65 to 1.1 for eight in ten. About a quarter of those were measured as diffusivities, which we multiplied by our own heat capacities. For 19 oxide and nitride films the median was 0.8 too, but that range was 0.5 to 1.6, and it predicted the changes between one laboratory's films no better than assuming none. In–Zn and In–Ga–Zn oxides read 0.45 to 0.75, and no oxide of Hf or Zr could be checked. Other temperatures are nearly unchecked, and the cold values can be much lower still, as Si₃N₄'s was at 100 K.", "at_300_k_w_per_m_k": 0.885, "along_x_y_and_z_at_300_k_w_per_m_k": [0.954, 0.806, 0.895], "by_temperature_w_per_m_k": {"100 K": 0.413, "150 K": 0.595, "200 K": 0.724, "250 K": 0.816, "300 K": 0.885, "400 K": 0.978, "500 K": 1.03, "600 K": 1.07}}, "dielectric_response": {"method": "Perturbation theory in r²SCAN+rVV10 by our DFT code, on a shifted 2×2×2 mesh, with the ions' part from the harmonic modes at Γ. One soft mode can dominate that part in a cell.", "known_error": "These weren't themselves checked against measurements. In 356 oxide cells both constants were a median 2% above those of a method in VASP, whose static constant erred by about 25% against measured oxides. That one was 1.6 to 1.8 times too high for five of nine films with much La or Zr, and only 0.4 to 0.6 of the four highest measured constants, those of Nb₂O₅, SrTa₂O₆, LaLuO₃ and a bismuth borate.", "electronic_dielectric_constant": 2.34, "static_dielectric_constant": 5.63, "mean_born_charges_e": {"Al": 2.67, "Mg": 2.01, "O": -1.64, "Si": 3.06}}, "run_times": ["r²SCAN+rVV10 relaxation, perturbation theory with a field and Allen–Feldman sums in our DFT code (99 atoms): 445 s on 16 vCPUs (AMD EPYC)."]}